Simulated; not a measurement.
{"film": "amorphous GeSe", "gas": "HF", "bond": "Ge–Ge", "reaction": "Ge–Ge + HF → Ge–F + H–Ge", "method": "Plane-wave PAW DFT in VASP 6.6.1, at Γ, in fixed periodic cells with one molecule and no spin. The learned potential PET-MAD, with D3(BJ), proposed paths from each bond's roomiest sides, chose the bonds that DFT repeats, and chose the optimiser's steps. r²SCAN+rVV10 converged every minimum and saddle on its own forces at 400 eV, and relaxed down both sides of each saddle. Vibrations, and the energies that an outcome or a doubt quotes, are also at those settings. The other energies are single points at those structures, at 600 eV and with harder PAW datasets for most non-metals, in r²SCAN+rVV10, r²SCAN, rev-vdW-DF2 and PBE0-D3(BJ), of which the last three may prefer other structures. The top and the products were also tried as a triplet and with opposed spins, in r²SCAN+rVV10.", "cells": "The film is modelled by 6 periodic cells, with no surface, which were chosen from 10 for a low energy and a wide gap. First a learned NEP potential quenched them from the melt at a median of about 0.5 K/ps under 0.3 GPa, and the learned PET-MAD-S 1.6 annealed those. r²SCAN, in an earlier build of our DFT code, then aged each by keeping whichever of over 100 local disturbances lowered it, and r²SCAN+rVV10 relaxed it to zero stress. This record uses 3 of them, with their atoms relaxed again in VASP.", "atoms_in_a_cell": {"Ge": 52, "Se": 52}, "check_against_measurements": "These reactions missed our check against the literature, which is thin, and covers only H₂O and H₂ at Si–O, Ge–O, Si–Si and Si–N. With zero-point energies, r²SCAN+rVV10's lowest energies of reaction were 0.5 to 1.6 eV under four measured enthalpies, in silica, a sodium silicate and amorphous silicon, with one sign right. That mean error of 1.1 eV, or 530% of their size, misses both our first mark of 35% and the looser 0.3 eV that replaced it. Looking afterwards, we found each measured value between our lowest and typical ones, so these quickly made cells' most strained bonds are probably weaker than those that such measurements see. Only two of three measured orders were right, as H₂ came out harder to free from silicon than from its nitride. Two barriers met their mark of 25% on average, which says little: H₂'s release from silicon was 36% too high, and SiO₂'s typical barrier for H₂O matched a value that a model only extrapolates from the growth of cracks.", "known_errors": "In 14 such reactions of small molecules, all four functionals put the top too low against CCSD(T), by 0.16 to 0.23 eV on average (12 to 18%). So their agreement doesn't bound the error, and a rate may be 10³ to 10⁴ times too high at 25 °C, though tunnelling would raise the true one. Their energies of reaction were 0.03 to 0.05 eV off (4 to 8%). At 26 bonds in films, none of them a sulphide or selenide, our second DFT code agreed in r²SCAN+rVV10 to about 0.01 eV (1 to 2%). So did a 2×2×2 mesh, but for In₂O₃ and silicon's Si–Si, where it was 0.05 to 0.08 eV higher (3 to 13%). The search can miss the molecule's lowest pose near a bond, which leaves a barrier too low. The rest is by the learned potential. In a cell twice as wide, tops moved by 0.05 eV on average (3%) and products by 0.08 eV (13%), mostly down. The choice of random bonds leaves a typical value unsure by about 0.2 eV (11% of a top, and 27% of an energy of reaction), and a lowest value depends on these cells' few most strained bonds. In eight cases of silicon's compounds with no metal, a search with twice the effort moved no lowest or median top or energy of reaction by over 0.07 eV (7% of their mean size).", "definitions": "The molecule H–Y splits across one of the film's bonds M–X, to give M–Y and X–H. Here M is Ge, X is Ge, and Y is the molecule's F. Energies over the free gas include the strain of making room in a cell of fixed volume, which a surface would spare, and which can outweigh the bonds' own energies in a dense film or for a large molecule. The molecule reacts alone, inside the film. A second molecule, a surface, a charge or a radical can lower the barrier greatly. Other reactions, as where H goes to an atom that isn't bonded to M, weren't searched, and may be easier or end lower. These products too may lie lower once they have moved further apart. The top is the path's highest saddle, and the barrier counts from the lowest minimum found before it, which is usually the intact molecule near the bond or bound to M. Its way through the film to that minimum isn't included, and may be the slower step. The potential also proposed other forms of the molecule and of the products near the path's two ends, and the ways between those and the path weren't followed. The energy of reaction is that of the products' lowest form found. Where the film relaxed lower once the gas was taken away, energies count from that. Rates are for one bond, by harmonic transition-state theory, with no tunnelling or back reaction. Only the molecule, M, X and X's own H vibrate, none more softly than 60 cm⁻¹. A prefactor goes with the barrier as given, and so holds the zero-point term. The rate at 1 bar is the rate once there times the chance that a molecule is there, in equilibrium with an ideal gas, and free energies have each gas at 1 bar. The film needn't last at these temperatures.", "search": "The cells have 204 such bonds, counting each from both ends. The potential searched 24 at random, and 24 more whose tops or products were their cell's lowest in a quicker look at the rest. At the random ones it found a saddle at 8, other bonds reacting too or instead at 6, products that didn't last at 6 and no path at 4. Those counts aren't DFT's.", "summary_eV": {"the lowest top over the free gas": {"r²SCAN+rVV10": 0.55, "r²SCAN": 0.71, "rev-vdW-DF2": 0.41, "PBE0-D3(BJ)": 0.64}, "the barrier at the bond with the lowest top": {"r²SCAN+rVV10": 0.69, "r²SCAN": 0.7, "rev-vdW-DF2": 0.5, "PBE0-D3(BJ)": 0.7}, "the lowest energy of reaction": {"r²SCAN+rVV10": -0.26, "r²SCAN": -0.13, "rev-vdW-DF2": -0.2, "PBE0-D3(BJ)": -0.06}, "a typical top over the free gas": {"r²SCAN+rVV10": 1.45, "r²SCAN": 1.61, "rev-vdW-DF2": 1.38, "PBE0-D3(BJ)": 1.7, "note": "It's over 3 bonds. The potential found a path of this reaction's own at only 8 of 24 random bonds."}, "a typical barrier": {"r²SCAN+rVV10": 1.63, "r²SCAN": 1.63, "rev-vdW-DF2": 1.47, "PBE0-D3(BJ)": 1.79, "note": "It's over 3 bonds. The potential found a path of this reaction's own at only 8 of 24 random bonds."}, "a typical energy of reaction": {"r²SCAN+rVV10": 0.25, "r²SCAN": 0.39, "rev-vdW-DF2": 0.31, "PBE0-D3(BJ)": 0.45, "note": "It's over 3 bonds. The potential found a path of this reaction's own at only 8 of 24 random bonds."}}, "methods_agree_on": {"the sign of the lowest energy of reaction": true, "the sign of a typical energy of reaction": true, "the order of the bonds' tops": false, "the order of their energies of reaction": true}, "bonds": [{"cell": 1, "atoms_M_and_X": [22, 47], "chosen_for": "being typical", "outcome": "The path has one saddle. The barrier counts from another minimum of the molecule's, which lies 0.05 eV under the path's start.", "over_the_free_gas_and_the_bare_film_eV": {"before the top": {"r²SCAN+rVV10": -0.28, "r²SCAN": -0.12, "rev-vdW-DF2": -0.2, "PBE0-D3(BJ)": -0.19}, "top": {"r²SCAN+rVV10": 1.59, "r²SCAN": 1.75, "rev-vdW-DF2": 1.49, "PBE0-D3(BJ)": 1.92}, "products": {"r²SCAN+rVV10": 0.29, "r²SCAN": 0.44, "rev-vdW-DF2": 0.25, "PBE0-D3(BJ)": 0.54}}, "barrier_eV": {"r²SCAN+rVV10": 1.87, "r²SCAN": 1.87, "rev-vdW-DF2": 1.69, "PBE0-D3(BJ)": 2.11}, "r²SCAN+rVV10": {"zero-point_energies_to_add_eV": {"before the top": 0.04, "top": -0.1, "products": -0.03}, "top's_imaginary_wavenumber_with_the_rest_of_the_film_held_per_cm": 1072, "bare_film": {"M's_neighbours_Å": "Se 2.39, Se 2.43, Ge 2.51, Ge 2.53", "X's_neighbours_Å": "Se 2.38, Se 2.46, Ge 2.53, Ge 2.56", "angles_at_X_from_M_degrees": [95, 108, 139], "distances_Å": {"M–X": 2.53}, "Bader_charges": {"M": 0.52, "X": 0.51}, "gap_at_Γ_eV": {"r²SCAN+rVV10": 1.0, "PBE0-D3(BJ)": 1.99}}, "before the top": {"distances_Å": {"M–X": 2.52, "M–Y": 2.65, "Y–H": 0.97, "X–H": 3.69}, "Bader_charges": {"M": 0.6, "X": 0.55, "Y": -0.82, "H": 0.7}, "Y's_neighbours_Å": "H 0.97", "gap_at_Γ_eV": {"r²SCAN+rVV10": 0.99, "PBE0-D3(BJ)": 1.99}}, "top": {"distances_Å": {"M–X": 3.01, "M–Y": 2.12, "Y–H": 1.39, "X–H": 1.75}, "Bader_charges": {"M": 0.84, "X": 0.6, "Y": -0.73, "H": 0.05}, "gap_at_Γ_eV": {"r²SCAN+rVV10": 0.74, "PBE0-D3(BJ)": 1.68}}, "products": {"distances_Å": {"M–X": 3.34, "M–Y": 1.82, "Y–H": 2.45, "X–H": 1.89}, "Bader_charges": {"M": 1.18, "X": 0.69, "Y": -0.77, "H": -0.31}, "Y's_neighbours_Å": "Ge 1.82", "other_bonds_changed": {"made": {"Ge(M)–H(H)": 1, "Ge–Se": 2}}, "gap_at_Γ_eV": {"r²SCAN+rVV10": 0.77, "PBE0-D3(BJ)": 1.75}}, "atoms_about_M_at_the_top_Å": "Ge(M) 0.00 0.00 0.00; H(H) 0.21 1.61 0.84; F(Y) 1.49 1.49 0.30; Se 1.13 -1.52 1.46; Ge 0.87 -0.10 -2.32; Se -2.11 -1.34 -0.15; Ge(X) -1.22 2.61 0.87; Se -0.82 3.44 -1.41; Se 1.19 1.71 3.61; Se -3.54 2.34 0.56; Ge -0.74 4.43 2.60", "rates": {"25 °C": {"log10_prefactor_per_s": 14.9, "log10_rate_once_there_per_s": -16.8, "log10_rate_at_1_bar_per_s": -19.2, "its_range_over_the_methods": [-24.6, -17.5], "free_energy_of_reaction_eV": 0.64}, "400 °C": {"log10_prefactor_per_s": 13.8, "log10_rate_once_there_per_s": -0.3, "log10_rate_at_1_bar_per_s": -5.1, "its_range_over_the_methods": [-7.5, -4.4], "free_energy_of_reaction_eV": 1.15}, "900 °C": {"log10_prefactor_per_s": 13.4, "log10_rate_once_there_per_s": 5.4, "log10_rate_at_1_bar_per_s": -0.2, "its_range_over_the_methods": [-1.5, 0.3], "free_energy_of_reaction_eV": 1.8}}}}, {"cell": 2, "atoms_M_and_X": [51, 36], "chosen_for": "a low top", "outcome": "The path has one saddle. The barrier counts from another minimum of the molecule's, which lies 0.18 eV under the path's start.", "over_the_free_gas_and_the_bare_film_eV": {"before the top": {"r²SCAN+rVV10": 0.22, "r²SCAN": 0.37, "rev-vdW-DF2": 0.29, "PBE0-D3(BJ)": 0.35}, "top": {"r²SCAN+rVV10": 0.9, "r²SCAN": 1.04, "rev-vdW-DF2": 0.95, "PBE0-D3(BJ)": 1.28}, "products": {"r²SCAN+rVV10": 0.6, "r²SCAN": 0.74, "rev-vdW-DF2": 0.79, "PBE0-D3(BJ)": 0.97}}, "barrier_eV": {"r²SCAN+rVV10": 0.68, "r²SCAN": 0.68, "rev-vdW-DF2": 0.66, "PBE0-D3(BJ)": 0.93}, "r²SCAN+rVV10": {"zero-point_energies_to_add_eV": {"before the top": 0.03, "top": -0.09, "products": -0.01}, "top's_imaginary_wavenumber_with_the_rest_of_the_film_held_per_cm": 445, "bare_film": {"M's_neighbours_Å": "Se 2.47, Se 2.54, Ge 2.57, Ge 2.62", "X's_neighbours_Å": "Se 2.49, Ge 2.57, Ge 2.62", "angles_at_X_from_M_degrees": [81, 101], "distances_Å": {"M–X": 2.62}, "Bader_charges": {"M": 0.5, "X": 0.44}, "gap_at_Γ_eV": {"r²SCAN+rVV10": 0.9, "PBE0-D3(BJ)": 1.92}}, "before the top": {"distances_Å": {"M–X": 2.63, "M–Y": 2.62, "Y–H": 1.01, "X–H": 3.39}, "Bader_charges": {"M": 0.59, "X": 0.5, "Y": -0.81, "H": 0.63}, "Y's_neighbours_Å": "H 1.01", "gap_at_Γ_eV": {"r²SCAN+rVV10": 0.86, "PBE0-D3(BJ)": 1.87}}, "top": {"distances_Å": {"M–X": 3.03, "M–Y": 2.63, "Y–H": 1.31, "X–H": 1.67}, "Bader_charges": {"M": 0.66, "X": 0.43, "Y": -0.74, "H": 0.2}, "other_bonds_changed": {"made": {"Ge–F(Y)": 1}}, "gap_at_Γ_eV": {"r²SCAN+rVV10": 0.79, "PBE0-D3(BJ)": 1.81}}, "products": {"distances_Å": {"M–X": 3.42, "M–Y": 2.26, "Y–H": 2.13, "X–H": 1.53}, "Bader_charges": {"M": 0.76, "X": 0.6, "Y": -0.79, "H": -0.23}, "Y's_neighbours_Å": "Ge 1.90", "other_bonds_changed": {"made": {"Ge–F(Y)": 1}}, "gap_at_Γ_eV": {"r²SCAN+rVV10": 0.54, "PBE0-D3(BJ)": 1.54}}, "atoms_about_M_at_the_top_Å": "Ge(M) 0.00 0.00 0.00; Se -1.82 1.22 -1.23; H(H) 2.20 -1.21 0.31; Se -0.82 0.67 2.37; F(Y) 2.05 -0.69 1.50; Ge 0.88 2.49 0.04; Se -1.76 -2.41 -0.07; Ge(X) 2.18 -1.66 -1.30; Se 2.16 0.36 -2.62; Ge 0.54 -2.99 -2.66; Ge 3.42 0.44 2.53; Ge 4.83 -1.58 -1.63", "rates": {"25 °C": {"log10_prefactor_per_s": 14.6, "log10_rate_once_there_per_s": 3.2, "log10_rate_at_1_bar_per_s": -7.9, "its_range_over_the_methods": [-14.3, -7.9], "free_energy_of_reaction_eV": 0.99}, "400 °C": {"log10_prefactor_per_s": 13.8, "log10_rate_once_there_per_s": 8.7, "log10_rate_at_1_bar_per_s": -0.4, "its_range_over_the_methods": [-3.2, -0.4], "free_energy_of_reaction_eV": 1.54}, "900 °C": {"log10_prefactor_per_s": 13.5, "log10_rate_once_there_per_s": 10.6, "log10_rate_at_1_bar_per_s": 2.4, "its_range_over_the_methods": [0.8, 2.4], "free_energy_of_reaction_eV": 2.23}}}}, {"cell": 3, "atoms_M_and_X": [3, 50], "chosen_for": "low products", "outcome": "The path has one saddle. The products' lowest form is 0.22 eV under the path's own end.", "over_the_free_gas_and_the_bare_film_eV": {"before the top": {"r²SCAN+rVV10": 0.05, "r²SCAN": 0.2, "rev-vdW-DF2": 0.15, "PBE0-D3(BJ)": 0.15}, "top": {"r²SCAN+rVV10": 1.22, "r²SCAN": 1.37, "rev-vdW-DF2": 1.29, "PBE0-D3(BJ)": 1.4}, "products": {"r²SCAN+rVV10": -0.21, "r²SCAN": -0.07, "rev-vdW-DF2": 0.03, "PBE0-D3(BJ)": -0.1}}, "barrier_eV": {"r²SCAN+rVV10": 1.17, "r²SCAN": 1.17, "rev-vdW-DF2": 1.14, "PBE0-D3(BJ)": 1.25}, "r²SCAN+rVV10": {"zero-point_energies_to_add_eV": {"before the top": 0.04, "top": -0.06, "products": 0.0}, "top's_imaginary_wavenumber_with_the_rest_of_the_film_held_per_cm": 433, "bare_film": {"M's_neighbours_Å": "Se 2.37, Se 2.41, Se 2.43, Ge 2.50", "X's_neighbours_Å": "Ge 2.50, Ge 2.50, Ge 2.52, Ge 2.52", "angles_at_X_from_M_degrees": [82, 107, 112], "distances_Å": {"M–X": 2.5}, "Bader_charges": {"M": 0.71, "X": 0.08}, "gap_at_Γ_eV": {"r²SCAN+rVV10": 0.94, "PBE0-D3(BJ)": 1.97}}, "before the top": {"distances_Å": {"M–X": 2.48, "M–Y": 2.91, "Y–H": 0.98, "X–H": 3.0}, "Bader_charges": {"M": 0.76, "X": 0.11, "Y": -0.8, "H": 0.65}, "Y's_neighbours_Å": "H 0.98", "gap_at_Γ_eV": {"r²SCAN+rVV10": 0.97, "PBE0-D3(BJ)": 2.0}}, "top": {"distances_Å": {"M–X": 2.98, "M–Y": 2.05, "Y–H": 1.08, "X–H": 1.9}, "Bader_charges": {"M": 1.1, "X": -0.1, "Y": -0.74, "H": 0.48}, "gap_at_Γ_eV": {"r²SCAN+rVV10": 1.07, "PBE0-D3(BJ)": 2.11}}, "products": {"distances_Å": {"M–X": 3.68, "M–Y": 1.76, "Y–H": 4.48, "X–H": 1.55}, "Bader_charges": {"M": 1.36, "X": 0.33, "Y": -0.74, "H": -0.29}, "Y's_neighbours_Å": "Ge 1.76", "gap_at_Γ_eV": {"r²SCAN+rVV10": 1.09, "PBE0-D3(BJ)": 2.15}}, "atoms_about_M_at_the_top_Å": "Ge(M) 0.00 0.00 0.00; F(Y) 0.13 1.84 0.90; H(H) 1.18 1.60 1.01; Se 1.19 -0.25 -2.00; Se 0.03 -1.77 1.55; Se -2.28 0.62 -0.40; Ge(X) 2.74 0.52 1.06; Ge 2.50 -1.85 1.72; Ge 4.28 1.07 -0.75; Ge 2.66 1.37 3.46; Se -1.54 4.17 1.11", "rates": {"25 °C": {"log10_prefactor_per_s": 14.6, "log10_rate_once_there_per_s": -5.1, "log10_rate_at_1_bar_per_s": -13.5, "its_range_over_the_methods": [-16.6, -13.5], "free_energy_of_reaction_eV": 0.19}, "400 °C": {"log10_prefactor_per_s": 13.8, "log10_rate_once_there_per_s": 5.0, "log10_rate_at_1_bar_per_s": -2.8, "its_range_over_the_methods": [-4.1, -2.8], "free_energy_of_reaction_eV": 0.75}, "900 °C": {"log10_prefactor_per_s": 13.5, "log10_rate_once_there_per_s": 8.5, "log10_rate_at_1_bar_per_s": 1.1, "its_range_over_the_methods": [0.3, 1.1], "free_energy_of_reaction_eV": 1.45}}}}, {"cell": 3, "atoms_M_and_X": [6, 18], "chosen_for": "being typical", "outcome": "The path has one saddle.", "over_the_free_gas_and_the_bare_film_eV": {"before the top": {"r²SCAN+rVV10": 0.25, "r²SCAN": 0.4, "rev-vdW-DF2": 0.37, "PBE0-D3(BJ)": 0.36}, "top": {"r²SCAN+rVV10": 1.24, "r²SCAN": 1.4, "rev-vdW-DF2": 1.16, "PBE0-D3(BJ)": 1.49}, "products": {"r²SCAN+rVV10": 0.06, "r²SCAN": 0.19, "rev-vdW-DF2": 0.16, "PBE0-D3(BJ)": 0.28}}, "barrier_eV": {"r²SCAN+rVV10": 0.99, "r²SCAN": 1.0, "rev-vdW-DF2": 0.79, "PBE0-D3(BJ)": 1.12}, "r²SCAN+rVV10": {"zero-point_energies_to_add_eV": {"before the top": 0.04, "top": -0.02, "products": 0.02}, "top's_imaginary_wavenumber_with_the_rest_of_the_film_held_per_cm": 114, "bare_film": {"M's_neighbours_Å": "Se 2.37, Se 2.41, Ge 2.52, Ge 2.55", "X's_neighbours_Å": "Se 2.35, Se 2.39, Se 2.40, Ge 2.55", "angles_at_X_from_M_degrees": [105, 115, 132], "distances_Å": {"M–X": 2.55}, "Bader_charges": {"M": 0.51, "X": 0.76}, "gap_at_Γ_eV": {"r²SCAN+rVV10": 0.94, "PBE0-D3(BJ)": 1.97}}, "before the top": {"distances_Å": {"M–X": 2.53, "M–Y": 2.6, "Y–H": 0.99, "X–H": 2.99}, "Bader_charges": {"M": 0.61, "X": 0.79, "Y": -0.82, "H": 0.68}, "Y's_neighbours_Å": "H 0.99", "gap_at_Γ_eV": {"r²SCAN+rVV10": 0.95, "PBE0-D3(BJ)": 1.97}}, "top": {"distances_Å": {"M–X": 3.38, "M–Y": 2.29, "Y–H": 1.03, "X–H": 1.9}, "Bader_charges": {"M": 0.76, "X": 0.6, "Y": -0.77, "H": 0.55}, "gap_at_Γ_eV": {"r²SCAN+rVV10": 0.76, "PBE0-D3(BJ)": 1.78}}, "products": {"distances_Å": {"M–X": 3.87, "M–Y": 1.79, "Y–H": 2.22, "X–H": 1.52}, "Bader_charges": {"M": 1.09, "X": 1.11, "Y": -0.74, "H": -0.26}, "Y's_neighbours_Å": "Ge 1.79", "gap_at_Γ_eV": {"r²SCAN+rVV10": 0.85, "PBE0-D3(BJ)": 1.86}}, "atoms_about_M_at_the_top_Å": "Ge(M) 0.00 0.00 0.00; F(Y) 0.58 -0.12 2.21; Se 0.41 -1.97 -1.15; Se -1.87 1.25 -0.63; H(H) -0.14 -0.86 2.23; Ge 2.03 1.40 -0.06; Ge(X) -1.82 -1.74 2.26; Se 3.38 0.23 1.57; Se 1.15 -3.48 2.15; Se -3.80 -0.42 2.25; Se -2.62 -3.97 1.86; Se 1.87 -0.61 4.83; Se -1.73 -1.56 4.73", "rates": {"25 °C": {"log10_prefactor_per_s": 14.0, "log10_rate_once_there_per_s": -2.8, "log10_rate_at_1_bar_per_s": -14.6, "its_range_over_the_methods": [-18.8, -13.3], "free_energy_of_reaction_eV": 0.48}, "400 °C": {"log10_prefactor_per_s": 13.5, "log10_rate_once_there_per_s": 6.1, "log10_rate_at_1_bar_per_s": -3.3, "its_range_over_the_methods": [-5.1, -2.7], "free_energy_of_reaction_eV": 1.04}, "900 °C": {"log10_prefactor_per_s": 13.4, "log10_rate_once_there_per_s": 9.1, "log10_rate_at_1_bar_per_s": 0.7, "its_range_over_the_methods": [-0.3, 1.1], "free_energy_of_reaction_eV": 1.75}}}}, {"cell": 3, "atoms_M_and_X": [10, 37], "chosen_for": "a low top", "outcome": "The path has one saddle.", "over_the_free_gas_and_the_bare_film_eV": {"before the top": {"r²SCAN+rVV10": -0.14, "r²SCAN": 0.0, "rev-vdW-DF2": -0.09, "PBE0-D3(BJ)": -0.06}, "top": {"r²SCAN+rVV10": 0.55, "r²SCAN": 0.71, "rev-vdW-DF2": 0.41, "PBE0-D3(BJ)": 0.64}, "products": {"r²SCAN+rVV10": -0.26, "r²SCAN": -0.13, "rev-vdW-DF2": -0.2, "PBE0-D3(BJ)": -0.06}}, "barrier_eV": {"r²SCAN+rVV10": 0.69, "r²SCAN": 0.7, "rev-vdW-DF2": 0.5, "PBE0-D3(BJ)": 0.7}, "r²SCAN+rVV10": {"zero-point_energies_to_add_eV": {"before the top": 0.05, "top": 0.01, "products": 0.0}, "top's_imaginary_wavenumber_with_the_rest_of_the_film_held_per_cm": 228, "bare_film": {"M's_neighbours_Å": "Se 2.46, Se 2.54, Ge 2.59", "X's_neighbours_Å": "Se 2.37, Se 2.43, Se 2.45, Ge 2.59", "angles_at_X_from_M_degrees": [107, 116, 122], "distances_Å": {"M–X": 2.59}, "Bader_charges": {"M": 0.52, "X": 0.66}, "gap_at_Γ_eV": {"r²SCAN+rVV10": 0.94, "PBE0-D3(BJ)": 1.97}}, "before the top": {"distances_Å": {"M–X": 2.62, "M–Y": 2.72, "Y–H": 0.97, "X–H": 4.11}, "Bader_charges": {"M": 0.6, "X": 0.65, "Y": -0.81, "H": 0.69}, "Y's_neighbours_Å": "H 0.97", "gap_at_Γ_eV": {"r²SCAN+rVV10": 0.91, "PBE0-D3(BJ)": 1.93}}, "top": {"distances_Å": {"M–X": 4.35, "M–Y": 2.43, "Y–H": 0.95, "X–H": 2.78}, "Bader_charges": {"M": 0.8, "X": 0.63, "Y": -0.81, "H": 0.74}, "gap_at_Γ_eV": {"r²SCAN+rVV10": 0.93, "PBE0-D3(BJ)": 1.93}}, "products": {"distances_Å": {"M–X": 4.58, "M–Y": 1.83, "Y–H": 2.17, "X–H": 1.53}, "Bader_charges": {"M": 0.99, "X": 1.06, "Y": -0.77, "H": -0.21}, "Y's_neighbours_Å": "Ge 1.83", "gap_at_Γ_eV": {"r²SCAN+rVV10": 0.94, "PBE0-D3(BJ)": 1.95}}, "atoms_about_M_at_the_top_Å": "Ge(M) 0.00 0.00 0.00; F(Y) -2.11 -1.21 -0.19; Se -1.37 1.87 -0.78; Se 0.13 0.64 2.38; H(H) -2.85 -0.61 -0.21; Ge(X) -3.77 0.75 2.04; Se -3.08 3.08 2.78; Se -4.97 0.38 -1.85; Se -4.89 -2.22 1.06; Se -4.13 0.23 4.49; Se -5.97 1.36 1.19", "rates": {"25 °C": {"log10_prefactor_per_s": 13.7, "log10_rate_once_there_per_s": 2.0, "log10_rate_at_1_bar_per_s": -2.8, "its_range_over_the_methods": [-5.4, -0.4], "free_energy_of_reaction_eV": 0.12}, "400 °C": {"log10_prefactor_per_s": 13.8, "log10_rate_once_there_per_s": 8.6, "log10_rate_at_1_bar_per_s": 2.7, "its_range_over_the_methods": [1.5, 3.7], "free_energy_of_reaction_eV": 0.64}, "900 °C": {"log10_prefactor_per_s": 13.8, "log10_rate_once_there_per_s": 10.8, "log10_rate_at_1_bar_per_s": 4.7, "its_range_over_the_methods": [4.1, 5.3], "free_energy_of_reaction_eV": 1.3}}}}, {"cell": 3, "atoms_M_and_X": [15, 9], "chosen_for": "being typical", "outcome": "The path has one saddle.", "over_the_free_gas_and_the_bare_film_eV": {"before the top": {"r²SCAN+rVV10": -0.5, "r²SCAN": -0.35, "rev-vdW-DF2": -0.45, "PBE0-D3(BJ)": -0.43}, "top": {"r²SCAN+rVV10": 1.52, "r²SCAN": 1.67, "rev-vdW-DF2": 1.48, "PBE0-D3(BJ)": 1.71}, "products": {"r²SCAN+rVV10": 0.39, "r²SCAN": 0.54, "rev-vdW-DF2": 0.5, "PBE0-D3(BJ)": 0.53}}, "barrier_eV": {"r²SCAN+rVV10": 2.02, "r²SCAN": 2.03, "rev-vdW-DF2": 1.94, "PBE0-D3(BJ)": 2.14}, "r²SCAN+rVV10": {"zero-point_energies_to_add_eV": {"before the top": 0.04, "top": -0.05, "products": 0.0}, "top's_imaginary_wavenumber_with_the_rest_of_the_film_held_per_cm": 205, "bare_film": {"M's_neighbours_Å": "Se 2.41, Se 2.41, Ge 2.50, Ge 2.51", "X's_neighbours_Å": "Se 2.39, Se 2.43, Ge 2.50, Ge 2.52", "angles_at_X_from_M_degrees": [92, 99, 144], "distances_Å": {"M–X": 2.5}, "Bader_charges": {"M": 0.54, "X": 0.5}, "gap_at_Γ_eV": {"r²SCAN+rVV10": 0.94, "PBE0-D3(BJ)": 1.97}}, "before the top": {"distances_Å": {"M–X": 2.5, "M–Y": 4.49, "Y–H": 0.97, "X–H": 4.19}, "Bader_charges": {"M": 0.53, "X": 0.52, "Y": -0.8, "H": 0.69}, "Y's_neighbours_Å": "H 0.97", "gap_at_Γ_eV": {"r²SCAN+rVV10": 0.96, "PBE0-D3(BJ)": 1.98}}, "top": {"distances_Å": {"M–X": 3.52, "M–Y": 2.16, "Y–H": 1.12, "X–H": 1.77}, "Bader_charges": {"M": 0.83, "X": 0.46, "Y": -0.74, "H": 0.4}, "gap_at_Γ_eV": {"r²SCAN+rVV10": 0.98, "PBE0-D3(BJ)": 2.03}}, "products": {"distances_Å": {"M–X": 3.38, "M–Y": 1.81, "Y–H": 2.34, "X–H": 1.54}, "Bader_charges": {"M": 1.05, "X": 0.88, "Y": -0.76, "H": -0.3}, "Y's_neighbours_Å": "Ge 1.81", "gap_at_Γ_eV": {"r²SCAN+rVV10": 0.97, "PBE0-D3(BJ)": 2.02}}, "atoms_about_M_at_the_top_Å": "Ge(M) 0.00 0.00 0.00; F(Y) -2.07 0.35 0.52; Se 0.08 0.79 2.24; Se -0.34 1.58 -1.78; H(H) -2.39 -0.35 -0.30; Ge 1.00 -2.23 -0.46; Se 2.78 -0.57 0.12; Ge(X) -2.77 -1.95 -0.94; Ge -1.64 3.17 0.31; Se -2.18 -3.02 1.15; Ge -2.27 0.53 -3.16; Se -2.28 -3.37 -2.80; Se -4.86 1.06 0.24; Ge -5.23 -2.06 -1.07", "rates": {"25 °C": {"log10_prefactor_per_s": 13.7, "log10_rate_once_there_per_s": -20.4, "log10_rate_at_1_bar_per_s": -20.4, "its_range_over_the_methods": [-22.6, -19.1], "free_energy_of_reaction_eV": 0.79}, "400 °C": {"log10_prefactor_per_s": 12.8, "log10_rate_once_there_per_s": -2.3, "log10_rate_at_1_bar_per_s": -5.3, "its_range_over_the_methods": [-6.7, -5.0], "free_energy_of_reaction_eV": 1.34}, "900 °C": {"log10_prefactor_per_s": 12.5, "log10_rate_once_there_per_s": 3.8, "log10_rate_at_1_bar_per_s": -0.5, "its_range_over_the_methods": [-1.3, -0.4], "free_energy_of_reaction_eV": 2.04}}}}], "run_times": ["r²SCAN+rVV10 relaxation of the film alone, in VASP, 3 runs (104 atoms): 705 to 1,803 s each on 16 vCPUs (AMD EPYC, Intel Xeon).", "a search for the reaction's paths with the learned potential PET-MAD and D3(BJ), 3 runs (106 atoms): 4,777 to 6,674 s each on 8 vCPUs (AMD EPYC, Intel Xeon).", "r²SCAN+rVV10 search for the saddle and its two sides, in VASP, with the learned potential PET-MAD choosing the steps, 6 runs (106 atoms): 6,513 to 14,296 s each on 16 vCPUs (AMD EPYC, Intel Xeon).", "r²SCAN+rVV10 relaxation of the products, in VASP, with the learned potential PET-MAD choosing the steps, 6 runs (106 atoms): 707 to 2,601 s each on 16 vCPUs (AMD EPYC).", "single points in r²SCAN+rVV10, then rev-vdW-DF2, then r²SCAN, then PBE0-D3(BJ), in VASP, 22 runs (2 to 106 atoms): 238 to 14,568 s each on 16 vCPUs (AMD EPYC, Intel Xeon).", "r²SCAN+rVV10 vibrations of the reacting atoms, by finite differences, in VASP, 24 runs (104 to 106 atoms): 2,352 to 6,869 s each on 16 vCPUs (AMD EPYC, Intel Xeon).", "r²SCAN+rVV10 single points with no spin, opposed spins and as a triplet, in VASP, 12 runs (106 atoms): 1,323 to 3,602 s each on 16 vCPUs (AMD EPYC, Intel Xeon).", "r²SCAN+rVV10 relaxation of the film once the gas is taken out, in VASP, with the learned potential PET-MAD choosing the steps, 6 runs (104 atoms): 860 to 1,624 s each on 16 vCPUs (AMD EPYC, Intel Xeon).", "r²SCAN+rVV10 single points with no spin, as a triplet and with opposed spins on the triplet's largest moments, in VASP (106 atoms): 4,302 s on 16 vCPUs (AMD EPYC).", "r²SCAN+rVV10 relaxation and vibrations of the free gas, in VASP (2 atoms): 341 s on 16 vCPUs (Intel Xeon)."]}